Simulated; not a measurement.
{"material": "amorphous Si₄₆Sr₃₈Al₁₆ oxide", "family": "silicate glasses and oxynitrides", "design": {"base": "Si", "second": "Al", "second_percent": 16, "third": "Sr", "third_percent": 38, "fourth": null, "fourth_percent": 0, "nitrogen": 0}, "nominal_atomic_percent": {"Al": 6.3, "O": 60.63, "Si": 18.11, "Sr": 14.96}, "method": "One cell of this glass, which learned potentials quenched from the melt and DFT then relaxed. One cell's values scatter about the glass's. Springs kept the hot anions from pairing. So fast a quench leaves more disorder than a real glass has, and the composition may really crystallise or unmix. VASP then calculated the cells in r²SCAN+rVV10 at one k-point, without spin. A cell counts as relaxed if no force is over 0.15 eV/Å. A learned potential proposes how the ions follow a strain or a field, and directions in which it slides are pinned. That can leave one cell's modulus a fifth too high. The moduli are Voigt's averages, an upper bound. Neighbours are counted within 1.32 times the cation's usual distance to its three nearest anions, and their means are over the cations. The mean bond length averages each kind of bond's median. The formation energy is from the elements' crystals and molecules, whose runs had their own cutoff and k-meshes, with no correction. The electrons' responses are plain r²SCAN's. The spectrum is of independent electrons on a finer mesh, with the empty bands raised by HSE06's shift. Tauc's line is fitted where α is 30,000 to 200,000 per cm, and no gap is given where it ends well below the cells' lowest transitions. The index is at 633 nm, from ε∞ in a finite field, with that spectrum's dispersion.", "check_against_measurements": {"summary": "Against measurements on dense films and bulk glasses of oxides and oxynitrides, this method's mean error, and its root-mean-square error in a change, were: density 1% low and 5% (45 cases); Young's modulus 18% low and 21% (29 cases); index 1% high and 3% (34 cases); dielectric constant κ 3% low and 37% (76 cases); Tauc gap 13% low and 23% (31 cases, and 1 with no value). Over amorphous materials of all sorts, they were 1% high and 2% for 50 bond lengths, and 1% high and 13% for 53 coordination numbers. No formation energy or thermal conductivity was compared.", "properties": {"density": {"bar": "met", "least_change_taken_as_resolved": "12%"}, "Young's modulus": {"bar": "missed, with an error in a change of 21% (23% among films), against a bar of 11% and 64% for predicting no change", "least_change_taken_as_resolved": "26%"}, "refractive index": {"bar": "missed, with an error in a change of 4.1% among films, against a bar of 3.5% and 19% for predicting no change", "least_change_taken_as_resolved": "7%"}, "dielectric constant κ": {"bar": "missed, with an error in a change of 37% (45% among films), against a bar of 15% and 90% for predicting no change", "least_change_taken_as_resolved": "45%"}, "Tauc gap": {"bar": "missed, with an error in a change of 23%, against a bar of 9% and 39% for predicting no change", "least_change_taken_as_resolved": "26%"}, "mean bond length": {"bar": "missed, with an error in a change of 2.7% among films, against a bar of 2% and 22% for predicting no change", "least_change_taken_as_resolved": "4%"}, "mean coordination number": {"bar": "missed, with an error in a change of 13% (15% among films), against a bar of 10% and 69% for predicting no change", "least_change_taken_as_resolved": "17%"}}}, "atoms_in_the_cell": {"Al": 6, "O": 60, "Si": 18, "Sr": 15}, "density_g_per_cm3": 3.31, "youngs_modulus_gpa": 65.76, "mean_coordination": 5.128, "mean_bond_length_angstrom": 2.156, "formation_energy_ev_per_atom": -3.193, "static_dielectric_constant": 8.479, "refractive_index": 1.607, "tauc_gap_ev": 5.796, "bulk_modulus_gpa": 45.727, "shear_modulus_gpa": 26.089, "electronic_dielectric_constant": 2.542, "hse06_gap_between_levels_at_gamma_ev": 4.752, "failures": [], "structure_from_the_learned_potential": {"cubic_cell_side_angstrom": 11.459, "positions_angstrom": {"Al": [[8.442, 0.26, 5.49], [0.544, 8.34, 1.101], [5.524, 0.521, 4.868], [0.956, 8.687, 6.611], [0.898, 0.742, 9.905], [3.396, 9.065, 11.31]], "O": [[4.023, 11.124, 5.048], [6.322, 11.24, 3.441], [4.106, 3.199, 2.043], [9.916, 3.6, 5.571], [0.733, 7.899, 5.009], [3.995, 11.252, 7.65], [8.111, 0.587, 10.707], [9.387, 0.313, 6.96], [10.278, 6.169, 4.447], [6.531, 4.37, 5.476], [4.108, 5.986, 8.325], [5.127, 0.153, 9.965], [8.716, 2.662, 0.807], [4.304, 3.82, 6.715], [11.303, 5.375, 6.787], [9.637, 10.221, 9.09], [2.62, 0.752, 9.691], [6.356, 4.62, 2.602], [8.633, 5.753, 6.262], [7.622, 9.356, 2.131], [3.416, 9.57, 9.6], [6.351, 6.916, 6.407], [1.786, 0.945, 2.06], [4.967, 3.705, 9.331], [10.723, 8.263, 0.001], [11.116, 3.723, 0.962], [6.453, 8.688, 4.49], [8.961, 1.477, 4.357], [5.252, 2.23, 4.686], [4.185, 4.562, 4.212], [0.331, 7.294, 2.469], [6.277, 1.786, 0.646], [0.15, 0.357, 8.366], [4.981, 8.436, 0.122], [6.803, 0.47, 6.034], [9.606, 3.55, 3.017], [6.62, 5.676, 10.404], [4.762, 9.032, 6.599], [7.844, 8.881, 10.544], [6.968, 4.779, 8.004], [2.107, 7.977, 0.333], [10.933, 9.671, 6.812], [9.051, 7.674, 8.451], [0.604, 11.24, 11.326], [11.398, 4.885, 10.013], [2.03, 3.926, 0.042], [4.145, 7.296, 4.81], [2.138, 9.942, 6.19], [2.361, 4.071, 8.364], [1.56, 7.589, 7.739], [7.307, 9.535, 8.006], [0.285, 2.345, 10.191], [4.273, 5.89, 1.818], [3.136, 10.577, 0.737], [8.921, 5.328, 1.058], [1.413, 5.551, 3.973], [0.882, 9.902, 2.02], [8.524, 10.204, 4.569], [0.146, 2.062, 4.234], [7.384, 3.047, 9.952]], "Si": [[5.044, 3.707, 5.28], [10.439, 10.863, 7.809], [3.696, 10.278, 6.393], [7.61, 2.01, 11.241], [0.528, 3.746, 11.004], [3.763, 11.133, 9.273], [8.437, 9.028, 9.047], [3.92, 4.39, 8.23], [10.113, 2.615, 4.267], [1.635, 11.1, 1.149], [6.496, 4.37, 9.52], [4.75, 4.564, 2.58], [10.111, 5.211, 5.773], [5.378, 7.96, 5.507], [7.243, 9.867, 3.586], [9.562, 3.944, 1.422], [7.076, 5.433, 6.548], [0.299, 6.713, 3.957]], "Sr": [[7.0, 0.456, 8.434], [5.551, 7.858, 9.132], [2.411, 5.955, 6.179], [6.149, 10.583, 0.497], [8.833, 8.259, 6.121], [1.887, 6.405, 9.715], [7.062, 2.433, 2.852], [9.555, 6.461, 10.473], [1.711, 3.421, 2.561], [2.981, 7.453, 2.747], [0.143, 3.286, 7.915], [9.63, 10.3, 0.243], [3.952, 2.305, 11.308], [6.632, 6.668, 1.201], [1.238, 11.347, 4.204]]}}, "structure_relaxed_by_dft": {"cubic_cell_side_angstrom": 11.385, "positions_angstrom": {"Al": [[8.399, 0.273, 5.415], [0.548, 8.173, 1.061], [5.489, 0.475, 4.768], [1.002, 8.603, 6.536], [0.897, 0.709, 9.819], [3.37, 9.001, 11.136]], "O": [[4.023, 10.944, 4.936], [6.3, 11.146, 3.339], [4.061, 3.331, 2.059], [9.95, 3.624, 5.567], [0.93, 7.816, 4.911], [4.011, 11.276, 7.543], [8.078, 0.575, 10.657], [9.356, 0.298, 6.875], [10.202, 6.291, 4.485], [6.477, 4.246, 5.477], [4.11, 5.884, 8.247], [5.13, 0.207, 9.888], [8.653, 2.644, 0.876], [4.286, 3.621, 6.749], [11.177, 5.449, 6.866], [9.612, 10.117, 9.002], [2.619, 0.79, 9.627], [6.255, 4.761, 2.673], [8.544, 5.704, 6.193], [7.564, 9.193, 2.092], [3.422, 9.562, 9.46], [6.267, 6.829, 6.374], [1.772, 0.892, 2.041], [4.926, 3.651, 9.349], [10.601, 8.114, 0.026], [11.042, 3.693, 0.962], [6.453, 8.654, 4.513], [8.853, 1.554, 4.335], [5.14, 2.169, 4.605], [4.109, 4.567, 4.309], [0.515, 7.099, 2.428], [6.231, 1.777, 0.687], [0.202, 0.304, 8.266], [4.944, 8.379, 0.078], [6.757, 0.45, 5.944], [9.568, 3.629, 3.042], [6.572, 5.666, 10.359], [4.737, 8.964, 6.613], [7.77, 8.853, 10.46], [6.938, 4.715, 7.981], [2.078, 7.925, 0.213], [10.875, 9.549, 6.705], [8.89, 7.605, 8.352], [0.63, 11.092, 11.225], [11.265, 4.81, 9.926], [2.006, 3.871, 11.382], [4.108, 7.312, 4.744], [2.125, 9.92, 6.188], [2.313, 4.006, 8.334], [1.635, 7.537, 7.674], [7.243, 9.543, 7.92], [0.215, 2.275, 10.124], [4.124, 6.048, 1.972], [3.152, 10.448, 0.757], [8.839, 5.316, 1.046], [1.21, 5.26, 4.127], [0.911, 9.742, 2.007], [8.527, 10.165, 4.466], [0.127, 2.002, 4.194], [7.366, 3.044, 9.938]], "Si": [[4.974, 3.613, 5.287], [10.404, 10.753, 7.71], [3.692, 10.218, 6.352], [7.572, 1.99, 11.213], [0.494, 3.68, 10.915], [3.774, 11.13, 9.167], [8.353, 8.991, 8.957], [3.878, 4.29, 8.214], [10.054, 2.641, 4.255], [1.637, 10.967, 1.136], [6.446, 4.342, 9.498], [4.642, 4.704, 2.665], [10.066, 5.25, 5.769], [5.346, 7.916, 5.492], [7.223, 9.784, 3.532], [9.503, 3.948, 1.435], [7.012, 5.357, 6.513], [0.36, 6.602, 3.944]], "Sr": [[6.969, 0.528, 8.349], [5.535, 7.784, 9.035], [2.475, 5.899, 6.105], [6.114, 10.521, 0.48], [8.765, 8.195, 6.025], [1.834, 6.306, 9.628], [6.968, 2.561, 2.856], [9.413, 6.362, 10.335], [1.668, 3.412, 2.553], [3.058, 7.878, 2.713], [0.1, 3.272, 7.835], [9.572, 10.185, 0.237], [3.913, 2.28, 11.322], [6.592, 6.719, 1.219], [1.204, 11.249, 4.194]]}}, "run_times": ["melt and quench on the learned potential PET-MAD-S 1.6 (with VASP's single points, to correct its pressure), 6 runs (97 to 104 atoms): 6,187 to 8,595 s each on 4 vCPUs (AMD EPYC).", "r²SCAN+rVV10 relaxation in VASP, 6 runs (97 to 104 atoms): 352 to 1,188 s each on 16 vCPUs (AMD EPYC, Intel Xeon).", "r²SCAN response to a field in VASP, 4 runs (99 atoms): 708 to 2,192 s each on 16 vCPUs (AMD EPYC, Intel Xeon).", "r²SCAN+rVV10 force constants in VASP, 4 runs (99 atoms): 508 to 628 s each on 16 vCPUs (AMD EPYC, Intel Xeon).", "r²SCAN+rVV10 elastic constants in VASP, 6 runs (97 to 104 atoms): 862 to 1,381 s each on 16 vCPUs (AMD EPYC, Intel Xeon).", "HSE06 levels in VASP, 4 runs (99 atoms): 151 to 233 s each on 16 vCPUs (AMD EPYC, Intel Xeon).", "r²SCAN optical spectrum in VASP, 4 runs (99 atoms): 697 to 1,494 s each on 16 vCPUs (AMD EPYC)."]}